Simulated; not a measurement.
{"fragment": "PF", "formula": "PF", "face": "RuAl(110)", "about": "Part of a network of reactions for the thermal atomic layer deposition of RuAl on itself. The slab was cut from the crystal at rev-vdW-DF2's lattice (a = 2.993 Å), and is 6.3 Å thick, with its lowest 50% of atoms held and Al and Ru outermost. In rev-vdW-DF2 its surface energy is 42% above that of the lowest face that was tried, (100), at chemical potentials midway between those of the film's equilibria with its two neighbouring solids. In rev-vdW-DF2's tests of this slab with Cl, CO and an adatom, a finer k-mesh than the energies' moved an energy of adsorption by up to 0.007 eV (0.4%), a wider cell (where the site was the same) by 0.01 eV (0.6%), and more held layers by 0.05 eV (2.7%), where the percentages are of those energies' mean size. The clean slab has no moment in rev-vdW-DF2, but r²SCAN+rVV10 has a magnetic state that is 1 meV an atom lower, which isn't used.", "method": "Plane-wave PAW DFT. rev-vdW-DF2 made the structures and vibrations, from starts that learned potentials proposed, and r²SCAN+rVV10, optB88-vdW and RPBE are single points on those structures. optB88-vdW is close kin to rev-vdW-DF2, so their agreement shows little, and RPBE has no dispersion, so it binds large fragments too weakly. A star marks what is adsorbed. Each fragment is alone in its cell on a clean face, where a film that grows is crowded and rough. Energies are electronic, with no zero-point energy unless they say so. The slab is Al32Ru32, with its lowest 32 atoms held, in a cell of 1.01 nm² by 22.5 Å, with a dipole correction. Its k-mesh is 2×2 shifted for structures and 3×3 for energies, which are extrapolated from a Gaussian smearing of 0.2 eV. Each energy had a search for lower electronic states. rev-vdW-DF2's also tested for a magnet, and the other methods have spin only where it found one. Free molecules and solids were relaxed in rev-vdW-DF2 too, in cells and meshes of their own, and each method has one cutoff for them and the slab. Atoms count as bonded within 1.22 times the sum of their covalent radii plus 0.1 Å, and hollows of different stacking aren't told apart. Wavenumbers are with the slab held still, so by the reduced mass the stretch of a bond to one of its atoms is too low, by up to about half where that atom is much the lighter.", "search": "The learned potential PET-MAD relaxed 40 starts, which were made by docking it at random sites. It then tried 16 changes to the lowest. Another learned potential relaxed 48 more starts. DFT relaxed 2 of the proposed structures.", "known_errors": ["Against 9 binding energies of H, O and small molecules on Ru, Rh and Ir, derived from measurements, the mean absolute error was 0.33 eV (29% of the mean size) in rev-vdW-DF2, 0.49 (43%) in r²SCAN+rVV10, 0.33 (29%) in optB88-vdW and 0.29 (25%) in RPBE. In rev-vdW-DF2, all of them were too strong. RPBE's error is mostly that of NH₃ and two alkanes, which it binds too weakly or not at all. In rev-vdW-DF2, 7 differences between them of over 0.2 eV (0.61 on average) were 25% off, and 100% had the right sign. So rev-vdW-DF2 missed our pass mark (0.2 eV and 25%, with differences under 50% off and 85% right in sign). Trends between faces are barely tested. No measured case had a halogen, a precursor or a large ligand, or was on Mo or a compound.", "A random 75 early fragments were searched again, about three times as hard and from another seed. In rev-vdW-DF2 that found a state over 0.1 eV lower (3% of a mean formation energy) in 6 of them, by at most 0.8 eV. The larger ones among them had had about 50 to 65 starts on PET-MAD, where later ones have 112."], "first_starts_that_became_something_else_on_PET-MAD": {"F* + P*": 16}, "formation_energy_eV": {"reaction": "HF(g) + PH3(g) → PF* + 2 H2(g)", "rev-vdW-DF2": -2.35, "r²SCAN+rVV10": -2.53, "optB88-vdW": -2.31, "RPBE": -1.77, "range": "0.76 eV, 34% of their mean size (0.22 eV without RPBE)", "signs": "agree"}, "in_rev-vdW-DF2": {"bonded": "P to 2 Al and 2 Ru", "bonds_to_the_slab_Å": {"P2–Ru(s)": [2.22, 2.22], "P2–Al(s)": [2.74, 2.79]}, "own_bonds_Å": {"F1–P2": 1.64}, "bader_charge_e": -0.32, "bader_charges_e": {"F1": -0.79, "P2": 0.47}, "work_function_eV": {"clean": 4.91, "with_it": 5.19}, "d_band_centre_of_the_bonded_atoms_when_clean_eV": -0.83, "largest_move_of_a_slab_atom_Å": 0.1, "wavenumbers_cm-1": "55 114 151 286 298 706", "structure_Å": "F1 0.00 0.00 2.94; P2 -0.85 0.60 1.68; Al(s) -2.65 1.88 -0.03; Al(s) 0.88 -0.62 -0.05; Ru(s) 0.01 1.86 0.07; Ru(s) -1.75 -0.62 0.07"}, "run_times": ["a search for a fragment's poses with the learned potential PET-MAD (66 atoms): 68 s on 16 vCPUs (AMD EPYC).", "relaxations with a learned potential, and not DFT (66 atoms): 8 s on one shared H100.", "rev-vdW-DF2 relaxation of a slab, 3 runs (64 to 66 atoms): 22 to 49 s each on 16 vCPUs (AMD EPYC).", "rev-vdW-DF2 single point on a slab, with a search for lower electronic states, 3 runs (64 to 66 atoms): 40 to 566 s each on 16 vCPUs (Intel Xeon).", "r²SCAN+rVV10 single point on a slab, with a search for lower electronic states, 2 runs (64 to 66 atoms): 60 to 104 s each on 16 vCPUs (AMD EPYC).", "optB88-vdW single point on a slab, with a search for lower electronic states, 2 runs (64 to 66 atoms): 43 to 61 s each on 16 vCPUs (AMD EPYC, Intel Xeon).", "RPBE single point on a slab, with a search for lower electronic states, 2 runs (64 to 66 atoms): 22 to 25 s each on 16 vCPUs (AMD EPYC, Intel Xeon).", "rev-vdW-DF2 force constants of an adsorbate by finite differences in the DFT code (66 atoms): 87 s on 16 vCPUs (AMD EPYC)."]}